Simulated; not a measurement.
{"material": "GeS on GaS", "family": "stacked monolayers of unlike semiconductors", "design": {"first": "GaS", "second": "GeS"}, "what": "The band offsets of one monolayer on another. The barrier for an electron is the second sheet's conduction edge less the first's, and for a hole the first's valence edge less the second's. Where a sheet's two faces are of different elements, the one named last faces the other sheet. A polar sheet's free structure may be given either way up. No sheet's stability was tested. Structures are Cartesian, in Å.", "method": "Each free sheet is relaxed in r²SCAN+rVV10 within its structure type, after a rough relaxation in PBEsol. Its band edges against the vacuum are HSE06's, with r²SCAN's shift by spin–orbit coupling. A slightly strained common cell, relaxed in r²SCAN+rVV10, adds the dipole that joining makes. It stands for a twisted or incommensurate stack, on which the spacing and binding depend. The sheets' mixing of states and screening of each other are left out, as are excitons, and an alloy is one ordered cell. All is in VASP, without spin polarisation.", "check_against_measurements": {"summary": "No barrier for electrons was scored against a measurement in this family. Five between dichalcogenides of Mo, W or Pt were missed by 0.07 eV on average (Baranowski 2017, Li 2021, Catanzaro 2023, Zhao 2024, Zhang 2025). The one that was found for another sheet, from MoS₂ into BN, is converted from two measurements for holes that disagree (Xing 2020, Huberich 2026), and the calculation is 1.3 eV under their mean. The barrier for holes failed its check, mostly through doubtful measurements that it missed by up to 2.8 eV, as from WSe₂ into SnS₂ (Zribi 2019). It was 0.4 to 0.5 eV too small into BN from three dichalcogenides (Ulstrup 2019, Sushko 2020, Magorrian 2022), and 0.4 too large from MoSe₂ into PbI₂ (Xiao 2020). From WS₂ into GaS it is 0.97 eV, against 0.58 for stoichiometric GaS and 0.92 for a sulphur-poor film (Lu 2021). The least change below is a guess from those misses. No binding energy was checked.", "properties": {"barrier for electrons": {"bar": "unchecked", "least_change_taken_as_resolved": "0.6 eV"}}, "failed": {"barrier for holes": "an error in a change of 1.12 eV, against a bar of 0.35 and 1.07 for predicting no change, mostly through three doubtful measurements among nine"}}, "caution": "Some of these results are doubtful; see the notes after them.", "first": {"name": "GaS", "formula": "GaS", "structure_type": "like GaSe, with pairs of bonded cations", "edges_against_the_facing_vacuum_eV": {"r2SCAN": {"valence": -6.477, "conduction": -3.628}, "HSE06": {"valence": -6.811, "conduction": -3.51}, "HSE06_with_spin_orbit_shift": {"valence": -6.807, "conduction": -3.509}}, "edges_in_this_cell's_zone": ["0.34 Å⁻¹ from Γ", "M"], "gap_eV": 3.297, "least_direct_gap_eV": 3.82, "vacuum_rise_from_far_to_facing_side_eV": 0.0, "before_relaxing": {"symbols": ["S", "Ga", "Ga", "S"], "cell": [[3.4958, 0.0, 0.0], [-1.7479, 3.027452, 0.0], [0.0, 0.0, 18.517846]], "positions": [[0.0, 2.018301, 7.0], [0.0, 0.0, 8.038923], [0.0, 0.0, 10.478923], [0.0, 2.018301, 11.517846]]}, "relaxed": {"symbols": ["S", "Ga", "Ga", "S"], "cell": [[3.574396, 0.0, 0.0], [-1.787198, 3.095518, 0.0], [0.0, 0.0, 18.595889]], "positions": [[-0.0, 2.063679, 7.0], [-0.0, 0.0, 8.078039], [-0.0, 0.0, 10.51785], [-0.0, 2.063679, 11.595889]]}}, "second": {"name": "GeS", "formula": "GeS", "structure_type": "puckered, like black phosphorus", "edges_against_the_facing_vacuum_eV": {"r2SCAN": {"valence": -5.31, "conduction": -3.317}, "HSE06": {"valence": -5.547, "conduction": -3.118}, "HSE06_with_spin_orbit_shift": {"valence": -5.545, "conduction": -3.165}}, "edges_in_this_cell's_zone": ["Γ", "0.68 Å⁻¹ from Γ"], "gap_eV": 2.38, "least_direct_gap_eV": 2.438, "vacuum_rise_from_far_to_facing_side_eV": 0.0, "before_relaxing": {"symbols": ["Ge", "S", "Ge", "S"], "cell": [[3.7125, 0.0, 0.0], [0.0, 4.095, 0.0], [0.0, 0.0, 16.385]], "positions": [[0.0, 0.1638, 9.385], [1.85625, 1.8837, 9.385], [1.85625, 2.2113, 7.0], [0.0, -0.1638, 7.0]]}, "relaxed": {"symbols": ["Ge", "S", "Ge", "S"], "cell": [[3.533215, 0.0, 0.0], [0.0, 4.599905, 0.0], [0.0, 0.0, 16.607049]], "positions": [[3.533215, 0.345989, 9.607049], [1.766607, 1.953964, 9.303468], [1.766607, 2.645942, 7.0], [-0.0, 4.253916, 7.303581]]}}, "alignment": "type II, with electrons in GaS and holes in GeS, 1.96 eV apart", "barriers_from_first_into_second_eV": {"electron": 0.424, "hole": -1.341}, "stack": {"principal_strains": [[-0.0047, -0.0057], [0.0058, 0.0047]], "spacing_A": 3.321, "rigid_binding_meV_per_A2": 15.37, "rise_of_second_sheet_by_the_dipole_eV": 0.079, "before_relaxing": {"symbols": ["S", "Ga", "Ga", "S", "S", "Ga", "Ga", "S", "S", "Ga", "Ga", "S", "S", "Ga", "Ga", "S", "S", "Ga", "Ga", "S", "S", "Ga", "Ga", "S", "S", "Ga", "Ga", "S", "S", "Ga", "Ga", "S", "S", "Ga", "Ga", "S", "S", "Ga", "Ga", "S", "S", "Ga", "Ga", "S", "S", "Ga", "Ga", "S", "Ge", "S", "Ge", "S", "Ge", "S", "Ge", "S", "Ge", "S", "Ge", "S", "Ge", "S", "Ge", "S", "Ge", "S", "Ge", "S", "Ge", "S", "Ge", "S", "Ge", "S", "Ge", "S", "Ge", "S", "Ge", "S"], "cell": [[7.107731, 0.0, 0.0], [1e-06, 18.486567, 0.0], [0.0, 0.0, 24.964938]], "positions": [[3.553865, 2.054063, 7.0], [5.330798, 3.081094, 8.078039], [5.330798, 3.081094, 10.51785], [3.553865, 2.054063, 11.595889], [1.776933, 17.459535, 7.0], [3.553865, -0.0, 8.078039], [3.553865, -0.0, 10.51785], [1.776933, 17.459535, 11.595889], [3.553865, 8.216252, 7.0], [5.330798, 9.243283, 8.078039], [5.330798, 9.243283, 10.51785], [3.553865, 8.216252, 11.595889], [1.776933, 5.135157, 7.0], [3.553865, 6.162189, 8.078039], [3.553865, 6.162189, 10.51785], [1.776933, 5.135157, 11.595889], [-0.0, 2.054063, 7.0], [1.776933, 3.081094, 8.078039], [1.776933, 3.081094, 10.51785], [-0.0, 2.054063, 11.595889], [5.330798, 17.459535, 7.0], [0.0, 0.0, 8.078039], [0.0, 0.0, 10.51785], [5.330798, 17.459535, 11.595889], [3.553866, 14.378441, 7.0], [5.330798, 15.405472, 8.078039], [5.330798, 15.405472, 10.51785], [3.553866, 14.378441, 11.595889], [1.776933, 11.297346, 7.0], [3.553866, 12.324378, 8.078039], [3.553866, 12.324378, 10.51785], [1.776933, 11.297346, 11.595889], [0.0, 8.216252, 7.0], [1.776933, 9.243283, 8.078039], [1.776933, 9.243283, 10.51785], [0.0, 8.216252, 11.595889], [5.330798, 5.135157, 7.0], [0.0, 6.162189, 8.078039], [0.0, 6.162189, 10.51785], [5.330798, 5.135157, 11.595889], [0.0, 14.378441, 7.0], [1.776933, 15.405472, 8.078039], [1.776933, 15.405472, 10.51785], [0.0, 14.378441, 11.595889], [5.330798, 11.297346, 7.0], [0.0, 12.324378, 8.078039], [0.0, 12.324378, 10.51785], [5.330798, 11.297346, 11.595889], [3.863865, 0.517624, 15.357889], [2.086932, 2.133197, 15.66147], [2.086932, 2.828445, 17.964938], [0.31, 4.444018, 17.661357], [3.863865, 5.139266, 15.357889], [2.086932, 6.754839, 15.66147], [2.086932, 7.450087, 17.964938], [0.31, 9.06566, 17.661357], [3.863866, 9.760907, 15.357889], [2.086933, 11.376481, 15.66147], [2.086933, 12.071729, 17.964938], [0.31, 13.687301, 17.661357], [3.863866, 14.382549, 15.357889], [2.086933, 15.998123, 15.66147], [2.086933, 16.693371, 17.964938], [0.310001, 18.308943, 17.661357], [0.31, 0.517624, 15.357889], [5.640797, 2.133197, 15.66147], [5.640797, 2.828445, 17.964938], [3.863865, 4.444018, 17.661357], [0.31, 5.139266, 15.357889], [5.640798, 6.754839, 15.66147], [5.640798, 7.450087, 17.964938], [3.863866, 9.06566, 17.661357], [0.31, 9.760907, 15.357889], [5.640798, 11.376481, 15.66147], [5.640798, 12.071729, 17.964938], [3.863866, 13.687301, 17.661357], [0.310001, 14.382549, 15.357889], [5.640798, 15.998123, 15.66147], [5.640798, 16.693371, 17.964938], [3.863866, 18.308943, 17.661357]]}, "relaxed": {"symbols": ["S", "Ga", "Ga", "S", "S", "Ga", "Ga", "S", "S", "Ga", "Ga", "S", "S", "Ga", "Ga", "S", "S", "Ga", "Ga", "S", "S", "Ga", "Ga", "S", "S", "Ga", "Ga", "S", "S", "Ga", "Ga", "S", "S", "Ga", "Ga", "S", "S", "Ga", "Ga", "S", "S", "Ga", "Ga", "S", "S", "Ga", "Ga", "S", "Ge", "S", "Ge", "S", "Ge", "S", "Ge", "S", "Ge", "S", "Ge", "S", "Ge", "S", "Ge", "S", "Ge", "S", "Ge", "S", "Ge", "S", "Ge", "S", "Ge", "S", "Ge", "S", "Ge", "S", "Ge", "S"], "cell": [[7.107731, 0.0, 0.0], [1e-06, 18.486567, 0.0], [0.0, 0.0, 24.545953]], "positions": [[3.554419, 2.051799, 7.013614], [5.331327, 3.077437, 8.100934], [5.333027, 3.077619, 10.540906], [3.557022, 2.053632, 11.62864], [1.77678, 17.465636, 7.0], [3.553842, 18.484253, 8.098924], [3.555288, 18.485549, 10.539558], [1.777879, 17.461257, 11.628234], [3.553129, 8.214377, 7.005453], [5.329984, 9.237327, 8.098163], [5.328411, 9.231188, 10.536048], [3.551754, 8.202262, 11.618497], [1.778342, 5.127185, 7.005309], [3.555862, 6.159083, 8.087038], [3.558574, 6.159173, 10.519995], [1.783842, 5.136322, 11.613221], [0.000556, 2.0518, 7.013612], [1.777462, 3.077438, 8.100941], [1.779165, 3.077618, 10.54091], [0.003154, 2.053634, 11.628641], [5.330646, 17.465626, 7.000003], [7.107709, 18.484254, 8.098925], [0.001423, 18.485552, 10.539562], [5.331746, 17.46126, 11.628235], [3.550989, 14.373579, 7.003117], [5.327468, 15.41283, 8.07823], [5.323368, 15.428068, 10.509006], [3.543963, 14.388727, 11.580558], [1.775661, 11.290824, 7.008689], [3.552469, 12.320841, 8.091621], [3.550416, 12.317411, 10.525572], [1.772846, 11.292639, 11.614846], [7.106995, 8.214382, 7.005449], [1.776128, 9.237327, 8.098163], [1.774543, 9.231194, 10.536045], [7.105619, 8.202249, 11.618487], [5.3322, 5.127188, 7.005312], [0.002004, 6.159087, 8.086973], [0.004708, 6.159167, 10.519962], [5.337705, 5.136321, 11.613219], [7.104838, 14.373578, 7.003113], [1.773601, 15.412842, 8.07823], [1.769493, 15.42806, 10.509], [7.097839, 14.388731, 11.580571], [5.329524, 11.290824, 7.008689], [7.106327, 12.32084, 8.091621], [7.104285, 12.317415, 10.52557], [5.326709, 11.292641, 11.61485], [3.858584, 0.521062, 14.911832], [2.080364, 2.141801, 15.188905], [2.083011, 2.82685, 17.50152], [0.305629, 4.443984, 17.226062], [3.855009, 5.135895, 14.920158], [2.079043, 6.761934, 15.183294], [2.084512, 7.447423, 17.495303], [0.309812, 9.062544, 17.226525], [3.873338, 9.802121, 14.938355], [2.094918, 11.411213, 15.236482], [2.089632, 12.071606, 17.545923], [0.313961, 13.689846, 17.288908], [3.878341, 14.351166, 14.968502], [2.099682, 15.983693, 15.19348], [2.089528, 16.692499, 17.497534], [0.311526, 18.307567, 17.215554], [0.304698, 0.521073, 14.911857], [5.634238, 2.141816, 15.188872], [5.636884, 2.826836, 17.501529], [3.859489, 4.443983, 17.226054], [0.301133, 5.135895, 14.920159], [5.632904, 6.761931, 15.183318], [5.638364, 7.447424, 17.495342], [3.863691, 9.062567, 17.226513], [0.319432, 9.802082, 14.938321], [5.64874, 11.411205, 15.236424], [5.643507, 12.071589, 17.545953], [3.867827, 13.689832, 17.288907], [0.324579, 14.351052, 14.968525], [5.653537, 15.983655, 15.193427], [5.643429, 16.692404, 17.497491], [3.865661, 18.307599, 17.215454]]}}, "notes_on_the_results": {"warnings": ["One barrier is too near zero for this method to settle the type of alignment."]}, "run_times": ["r²SCAN+rVV10 relaxation of a free sheet in VASP, on 9×9 k-points (4 atoms): 364 s on 16 vCPUs (AMD EPYC).", "r²SCAN and HSE06 bands of a free sheet in VASP, on 18×18 k-points (4 atoms): 616 s on 16 vCPUs (AMD EPYC).", "r²SCAN bands of a free sheet with spin–orbit coupling in VASP, on 36×36 k-points (4 atoms): 1,015 s on 16 vCPUs (AMD EPYC).", "r²SCAN+rVV10 relaxation of a free sheet in VASP, on 9×8 k-points (4 atoms): 2,018 s on 16 vCPUs (AMD EPYC).", "r²SCAN and HSE06 bands of a free sheet in VASP, on 14×10 k-points (4 atoms): 404 s on 16 vCPUs (AMD EPYC).", "r²SCAN bands of a free sheet with spin–orbit coupling in VASP, on 42×30 k-points (4 atoms): 2,866 s on 16 vCPUs (AMD EPYC).", "r²SCAN+rVV10 search for the stack's spacing in VASP, on 3×2 k-points (80 atoms): 4,324 s on 60 vCPUs (AMD EPYC).", "r²SCAN+rVV10 relaxation of the stack in VASP, on 3×2 k-points, 2 runs (80 atoms): 1,764 to 2,968 s each on 60 vCPUs (AMD EPYC, Intel Xeon).", "r²SCAN+rVV10 energy and dipole of the stack in VASP, on 3×2 k-points (80 atoms): 1,414 s on 60 vCPUs (Intel Xeon).", "r²SCAN+rVV10 energy and dipole of the stack's lower sheet in VASP, on 3×2 k-points (48 atoms): 1,236 s on 60 vCPUs (Intel Xeon).", "r²SCAN+rVV10 energy and dipole of the stack's upper sheet in VASP, on 3×2 k-points (32 atoms): 420 s on 60 vCPUs (AMD EPYC)."]}